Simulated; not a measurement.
{"formula": "Tc3Pt", "space_group": "P6_3/mmc", "property": "relaxed structure and formation energy", "method": {"name": "r²SCAN", "program": "dft", "known_error": "On alloys and other crystals with few anions or none in our tests, it missed measured formation enthalpies by 0.05 eV per atom and volumes by 1.5% on average. Its competing phases and elements may have used any of our builds. Put on one zero, their energies agreed within 0.13 meV per atom in nine of ten, but about one magnetic run in fifty ended in another state."}, "notes": ["A learned potential took the relaxation's first steps, and DFT finished it. No distortion of lower symmetry was looked for, except any that an order of spins or orbitals brings, so the crystal may be unstable against one.", "The values with spin–orbit coupling rest on a further run, with no atom moved. All the others leave it out.", "The hull is built from a list of measured and predicted phases of these elements, in the same method. Most of those were relaxed by a learned potential and then loosely by DFT, which in a few left the potential's cell as it was.", "In our tests the cohesive energies of 22 transition metals missed by 0.4 eV per atom on average, and a compound carries its elements' errors in proportion.", "The density takes Tc's mass number as 98.", "The states at the Fermi level are averaged over about 0.1 eV.", "The formation energy is relative to hcp Tc and fcc Pt.", "The relaxed crystal is itself among the listed phases, one from the Materials Project.", "Technetium has no stable isotope, so this crystal is radioactive."], "structure": {"cell": {"a": 5.514, "c": 4.363}, "sites": [["Tc", "6h", 0.8425, 0.685, 0.25], ["Pt", "2c", "1/3", "2/3", 0.25]], "relaxed_in": "r²SCAN", "before_relaxation": {"source": "a calculated one from the Materials Project", "space_group": "P6_3/mmc", "cell": {"a": 5.514, "c": 4.372}, "sites": [["Tc", "6h", 0.8425, 0.685, 0.25], ["Pt", "2c", "1/3", "2/3", 0.25]]}}, "values": {"formation_energy_eV_per_atom": -0.307, "energy_above_hull_meV_per_atom": 0, "cohesive_energy_eV_per_atom": 6.42, "band_gap_eV": 0.0, "states_at_fermi_level_per_eV_per_atom": 0.34, "unenhanced_sommerfeld_coefficient_mJ_per_K2_per_mol_of_atoms": 0.81, "density_g_per_cm3": 14.13, "volume_Å3_per_atom": 14.36, "magnetic_order": "none", "formation_energy_with_spin_orbit_eV_per_atom": -0.305, "band_gap_with_spin_orbit_eV": 0.0, "states_at_fermi_level_with_spin_orbit_per_eV_per_atom": 0.35, "dimensions_of_bonding": 3, "is_polar": false, "nearest_neighbours_Å": {"Tc–Tc": 2.6, "Tc–Pt": 2.75}, "neighbours": {"Tc": "8 Tc (2 at 2.60, 4 at 2.65 and 2 at 2.91 Å) and 4 Pt (2 at 2.75 and 2 at 2.76 Å) [anticuboctahedron]", "Pt": "12 Tc (6 at 2.75 and 6 at 2.76 Å) [anticuboctahedron]"}, "shortest_distances_of_other_pairs_Å": {"Pt–Pt": 3.86}, "lowest_mixture_of_other_formulas": [{"formula": "Tc", "share_of_atoms": 0.55}, {"formula": "Tc4Pt5", "space_group": "Fmm2", "share_of_atoms": 0.45, "formation_energy_eV_per_atom": -0.237, "structure_is_from": "our own calculations"}], "energy_above_that_mixture_meV_per_atom": -201}, "notes_on_the_results": {"notes": ["Learned potentials relaxed some other structures of this formula and put them higher, and DFT didn't calculate them. The nearest is in space group P-6m2, and is estimated to lie about 200 meV per atom higher.", "No lower state came from starting with parallel spins."]}, "run_times": {"relaxation_and_ground_state": ["The learned potential PET-MAD, first guess at the structure, which DFT may not use (8 atoms): 14 s on 4 vCPUs (AMD EPYC).", "r²SCAN single point, 5 runs (8 atoms): from 8 s (392 k-points, light settings) to 20 s (392 k-points, spin-polarised, light settings) on 4 vCPUs (Intel Xeon), summing to 74 s.", "r²SCAN relaxation (8 atoms, 441 k-points, 7 steps): 22 s on 4 vCPUs (Intel Xeon).", "r²SCAN relaxation (8 atoms, 972 k-points, 4 steps): 7 s on 16 vCPUs (Intel Xeon).", "r²SCAN single point with band energies (8 atoms, 441 k-points, bands at 166 k-points): 27 s on 4 vCPUs (Intel Xeon).", "r²SCAN single point with density of states (8 atoms, 189 k-points, 1,512-point k-mesh for the density of states): 17 s on 4 vCPUs (Intel Xeon).", "r²SCAN+SOC single point with density of states (8 atoms, 189 k-points, 1,512-point k-mesh for the density of states): 18 s on 16 vCPUs (Intel Xeon).", "Together these used 17 vCPU-minutes."]}}